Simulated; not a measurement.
{"formula": "Fe2Co", "space_group": "C2/m", "property": "orbital make-up of the electronic states", "method": {"name": "r²SCAN, with Löwdin's projections of the states", "program": "our DFT code", "known_error": "In our tests on 61 crystals, our DFT code and VASP agreed within 0.05 eV on a centre and 1 point on a share nine times in ten, but another choice of orbitals often changes a share by 10 to 60% of itself, and typically moves a centre by 0.1 eV, or by 0.3 for an early metal's d and 0.7 for a metal's p."}, "notes": ["Our DFT code projects the states on free atoms' orbitals, made orthogonal by Löwdin's method, and our own script averages over energy, so counts and shares are approximate.", "A shell's centre is the mean energy of the middle 80% of its filled states, over all its element's atoms, and its marks are the means around their 10% and 90% points. Its count includes its share of the bonds, so a formally empty shell has one too.", "Energies are from the Fermi level, and states are counted down to −12 eV. A shell may have gaps between its marks, so its centre is a mean and needn't be a level. Weight in a distant band can pull a mark far out, and the centre too.", "Densities of states are of both spins, and are converged to about 5%, except beside narrow peaks and in dips. Those at the Fermi level are averaged over about 0.1 eV, so beside a steep edge they take in its tail.", "The rest of the states lies in shells that aren't named, such as most elements' outer s, or in no orbital, as between the atoms. Most metals' empty p shells aren't projected on, so their neighbours' counts and shares take in part of that weight.", "The remaining notes are on the crystal's structure and ground state.", "r²SCAN puts the magnetic metals Cr, Fe and Co too low in energy beside many of their compounds, so one that has been made can seem unstable, most of all where that element is among its competing phases.", "r²SCAN can give a metal moments that are too large, or that the real one lacks, and can choose the wrong order."], "caution": "The crystal's structure or ground state is in some doubt; see the notes after the results.", "structure": {"cell": {"a": 8.999, "b": 2.838, "c": 5.688, "beta": 108.7}, "sites": [["Fe", "2a", 0, 0, 0], ["Fe", "2c", 0, 0, 0.5], ["Fe", "4i", 0.3297, 0, 0.1693], ["Co", "4i", 0.334, 0, 0.6657]], "relaxed_in": "r²SCAN", "starting_structure": "a calculated one from the Alexandria database"}, "values": {"filled_shells": {"Fe 3d": {"electrons_per_atom": 6.7, "centre_eV": -2.74, "lower_mark_eV": -4.9, "upper_mark_eV": -1.0}, "Co 3d": {"electrons_per_atom": 7.7, "centre_eV": -2.87, "lower_mark_eV": -4.9, "upper_mark_eV": -1.3}}, "states_at_the_fermi_level_per_eV_per_atom": 0.35, "mean_states_per_eV_per_atom_in_ranges_from_the_fermi_level": {"−1.5 to 0 eV": 0.92, "−0.3 to 0 eV": 0.33, "0 to 0.3 eV": 0.4, "0 to 1.5 eV": 0.74}, "shares_at_the_fermi_level_percent": {"Fe 3d": 53, "Co 3d": 24, "the rest": 23}, "states_at_the_fermi_level_per_eV_per_atom_of_its_element": {"Fe 3d": 0.28, "Co 3d": 0.25}}, "ground_state": {"method": "r²SCAN", "program": "our DFT code", "energy_above_hull_meV_per_atom": 34, "magnetic_order": "ferromagnetic"}, "notes_on_the_results": {"notes": ["Within 1.5 eV of the Fermi level the density of states, per eV and atom and averaged over about 0.1 eV, is highest (1.75) at the lower end of that range. Within 1.5 eV of the Fermi level it is lowest (0.32) at −0.10 eV.", "The remaining notes are on the crystal's structure and ground state.", "Another structure of this formula, one from Alexandria in space group Cmmm, lies 32 meV per atom below the crystal."]}, "run_times": {"this_property": ["Our DFT code, r²SCAN single point with density of states (6 atoms, 1,183 k-points, 6,912-point k-mesh for the density of states, spin-polarised): 3.1 min on 16 vCPUs (Intel Xeon)."]}}